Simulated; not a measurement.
{"formula": "LaCo3Si7", "space_group": "R-3c", "property": "plasma frequency and Fermi velocity", "method": {"name": "r²SCAN", "program": "The DFT code and BoltzTraP2 26.3.1", "known_error": "In our tests on 28 metals, its plasma frequencies missed the measured ones by 13% in the median and were mostly too high, most of all in the magnets Fe and FeSn, at 1.7 and 2.6 times the measured."}, "notes": ["BoltzTraP2 interpolated the bands from 85 irreducible k-points. The sums over the Fermi surface are at 300 K, without spin–orbit coupling. The plasma frequency is Drude's, unscreened. All electrons are taken to have one mean free path λ, which isn't calculated. Correlations that make electrons heavier are left out.", "The remaining notes are on the crystal's structure and ground state.", "r²SCAN puts the magnetic metals Cr, Fe and Co too low in energy beside many of their compounds, so one that has been made can seem unstable, most of all where that element is among its competing phases."], "structure": {"cell": {"a": 7.424, "c": 19.242}, "sites": [["La", "6b", 0, 0, 0], ["Co", "18e", 0.3165, 0, 0.25], ["Si", "6a", 0, 0, 0.25], ["Si", "36f", 0.0095, 0.2052, 0.138]], "relaxed_in": "r²SCAN", "starting_structure": "a guess, made by putting other elements into a known structure and scaling its cell"}, "values": {"plasma_frequency_eV": 1.77, "rms_fermi_velocity_1e5_m_per_s": 2.99, "resistivity_times_mean_free_path_1e-16_ohm_m2": 52.8, "lowest_plasma_frequency_eV": 1.43, "highest_plasma_frequency_eV": 1.91, "resistivity_times_mean_free_path_along_best_axis_1e-16_ohm_m2": 44.9, "resistivity_times_mean_free_path_along_worst_axis_1e-16_ohm_m2": 81.5}, "ground_state": {"method": "r²SCAN", "program": "dft", "energy_above_hull_meV_per_atom": 133, "magnetic_order": "none"}, "notes_on_the_results": {"notes": ["The plasma frequency is 1.91 eV in the ab plane and 1.43 along c, with a root mean square of 1.77. On their own k-mesh, these sums have 0.19 states per eV and atom at the Fermi level.", "The resistivity times λ is 44.9 × 10⁻¹⁶ Ω m² in the ab plane and 81.5 along c, with a harmonic mean of 52.8."]}, "run_times": {"this_property": ["r²SCAN single point with band energies, 3 runs (22 atoms, 162 k-points): from 11 s (bands at 40 k-points) to 34 s (bands at 320 k-points) on 16 vCPUs (AMD EPYC), summing to 64 s.", "BoltzTraP2, band interpolation and Boltzmann transport, 2 runs (22 atoms, 6 bands): 3 s (40 irreducible k-points) and 3 s (85 irreducible k-points) on 4 vCPUs (AMD EPYC).", "Together these used 17 vCPU-minutes."]}}